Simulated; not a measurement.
{"formula": "Rb3U2S7", "space_group": "C2/m", "property": "magnetic ground state among collinear orders", "method": {"name": "r²SCAN+rVV10", "program": "dft", "known_error": "On compounds of Ce, Yb and the actinides in our tests, it told rightly whether a magnet has a net moment or is an antiferromagnet in 29 of 41, and gave moments to 30 of 43 that have no magnetic order. Its competing phases and elements may have used any of our builds. Put on one zero, their energies agreed within 0.13 meV per atom in nine of ten, but about one magnetic run in fifty ended in another state."}, "notes": ["The moments are spins alone, and a site's is that within a sphere whose radius is about 0.4 of its atom's shortest bond.", "A label such as U1 counts that element's sites, in the structure's order.", "A partly filled 5f shell has several states in r²SCAN, and a calculation can end in one that is up to 0.1 eV per atom above the lowest, with another gap and another ranking of the magnetic orders. An order of the 5f electrons can distort a crystal far more here than it really does: in our tests it strained a cubic one by 3.5%.", "The moments on uranium are the spins alone, without the orbital moment, which opposes the spin and is usually as large or larger. The real moments on uranium, and their order, may be quite different, or they may vanish.", "r²SCAN puts the filled 5f levels of uranium too high and the empty ones too low, so the real gap may be much wider than r²SCAN's."], "caution": "Some of these results are doubtful; see the notes after them.", "structure": {"cell": {"a": 10.421, "b": 10.308, "c": 12.948, "beta": 101.57}, "sites": [["Rb", "4g", 0, 0.2496, 0], ["Rb", "8j", 0.0959, 0.2479, 0.3841], ["U", "4i", 0.1988, 0, 0.7934], ["U", "4i", 0.3011, 0, 0.2034], ["S", "4i", 0.053, 0, 0.1995], ["S", "4i", 0.1535, 0, 0.5998], ["S", "4i", 0.2488, 0, 0.0017], ["S", "4i", 0.3516, 0, 0.3946], ["S", "4i", 0.4541, 0, 0.803], ["S", "8j", 0.2004, 0.2529, 0.8012]], "relaxed_in": "r²SCAN+rVV10", "starting_structure": "a calculated one from the Alexandria database"}, "values": {"magnetic_order": "ferromagnetic", "kind_of_order_is_decided_in_this_method": false, "net_moment_μB_per_formula_unit": 1.0, "magnetisation_T": 0.034, "site_moments_μB": {"U1": 1.13, "U2": -0.06, "S3": -0.03, "S2": -0.07}, "list_of_orders": [{"order": "spins opposed in half of the U1–U1 pairs at 7.33 Å, half at 7.35 Å and all at 7.89 Å", "energy_meV_per_magnetic_atom": -0.6}, {"order": "spins opposed in none of the U1–U1 pairs at 7.33 Å, none at 7.35 Å and all at 7.89 Å", "energy_meV_per_magnetic_atom": -0.4}, {"order": "spins opposed in all of the U1–U1 pairs at 7.33 Å, none at 7.35 Å and all at 7.89 Å", "energy_meV_per_magnetic_atom": -0.3}, {"order": "spins opposed in none of the U1–U1 pairs at 7.33 Å, all at 7.35 Å and all at 7.89 Å", "energy_meV_per_magnetic_atom": -0.3}, {"order": "parallel spins", "energy_meV_per_magnetic_atom": 0}]}, "ground_state": {"method": "r²SCAN+rVV10", "program": "dft", "energy_above_hull_meV_per_atom": null}, "notes_on_the_results": {"notes": ["By their coarse meshes of k-points, the list's energies can be several meV off.", "The crystal's relaxation began in space group Cmmm with 12 atoms in the primitive cell, and didn't keep that symmetry.", "The magnetic order is undecided, since the lowest states are too close to rank with confidence. One of them has opposed spins and no net moment, and the values are for another. The spins lie 7.3 Å or more apart and hardly couple, so they would be paramagnetic at all but the lowest temperatures.", "No state is clearly lower than this one, of those found from 13 collinear starts. The list's distances and energies, per magnetic atom, are from rougher runs with fewer k-points, on the structure relaxed from parallel spins. With the full k-points, and relaxed only where that promised a gain, the best other state lies 0.6 meV per magnetic atom lower. That is so slight that parallel spins are shown by convention. The list leaves out further states, from −0.3 up. The atoms that count as magnetic here are half of the U.", "The f electrons can settle in several states here, and a plain start needn't reach the lowest. So after a first relaxation and search of the magnetic orders, the DFT code searched for it, on coarse settings and with no symmetry imposed. The r²SCAN+rVV10 structure and order were then found again, starting from that search's orbitals. A lower state may still exist, as in a larger cell. The starts and orders that this record tells of are the second search's. Each search of the orbitals was also tried with a negligible U, of 10⁻⁶ eV, which can change where it ends. The crystal isn't compared with competing phases, since their orbitals weren't searched in that way. The ground state wasn't run with spin–orbit coupling, since such a run can't be started from chosen orbitals here."]}}